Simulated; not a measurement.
{"formula": "Bi2TeS2", "space_group": "R3m", "property": "point defect", "of": {"defect": "F on S's site", "site": ["S", "3a", 0, 0, 0.829]}, "method": {"name": "r²SCAN+rVV10 supercell at one k-point, searched from several starting structures in PBEsol, corrected for its size, and set against HSE06's band edges", "program": "VASP 6.6.1, with our DFT code for the band edges and the permittivity, and pydefect 0.10.1 for the correction", "known_error": "Twenty donors' levels were 0.15 eV from measured ones on average, but the seven deeper than 0.1 eV were 0.4 off and the worst 1.4; formation energies were 0.5 eV off for Schottky and Frenkel pairs, nearly all in halides, and a like calculation of neutral oxygen vacancies was 0.8 eV off."}, "notes": ["Charges from +1 to −1 were calculated, in a supercell of 50 atoms whose images lie 10.9 Å apart. There, at one mean-value k-point, away from Γ, VASP relaxed eleven defect structures with PBEsol, and then, with r²SCAN+rVV10, the best at each charge that the defect held. A relaxation stops, often at its first step in the second functional, once it is predicted to gain under 4 meV more in the first or 8 meV in the second, and that gain is counted. One that runs out of steps may have up to 50 meV left. The size correction (after Kumagai and Oba) uses a static permittivity of 14 to 89 by axis. Of two sites it is on the one that is lowest at a charge of +1, by 0.27 eV in PBEsol. Its other charges were started only there, and on another site its levels may differ.", "Only the nearest neighbours are listed, so longer bonds may be left out.", "The remaining notes are on the crystal's structure and ground state.", "The ground state's two gaps alone don't show whether spin–orbit coupling has inverted the bands.", "Without spin–orbit coupling, the gap in r²SCAN+rVV10 of a compound of Pb, Bi or Po can be far wider than the real one, as it is in PbTe and Bi₂Te₃.", "With spin–orbit coupling a gap in r²SCAN+rVV10 is usually too narrow, unless the bands are inverted, so it needn't be nearer the real one than the gap without."], "caution": "Some of these results are doubtful; see the notes after them.", "structure": {"cell": {"a": 4.135, "c": 29.173}, "sites": [["Bi", "3a", 0, 0, 0], ["Bi", "3a", 0, 0, 0.2097], ["Te", "3a", 0, 0, 0.3957], ["S", "3a", 0, 0, 0.6035], ["S", "3a", 0, 0, 0.829]], "relaxed_in": "r²SCAN+rVV10", "starting_structure": "a calculated one, made by putting other elements into a structure from the Materials Project or the Crystallography Open Database and relaxing it with the learned potential PET-OMat"}, "values": {"host_band_gap_eV": 1.16, "stable_charges": [1, 0], "transition_levels": [{"charges": "+1/0", "above_valence_band_eV": 1.15, "below_conduction_band_eV": 0.0, "kind": "shallow donor"}], "formation_energy_with_fermi_level_at_valence_band_top_eV": {"+1": -0.37, "0": 0.79}, "formation_energy_with_fermi_level_in_mid_gap_eV": 0.21, "growth_for_these_energies": {"favours_the_defect": "most", "chemical_potentials_from_elements_at_0_K_eV": {"F": -3.56, "S": -0.75}, "in_equilibrium_with": ["the phases into which the crystal would decompose, in its place", "solid Bi₂S₃ from the Materials Project", "solid Bi₂Te₂S from the Materials Project", "solid BiF₃ from the Materials Project", "solid Bi₄Te₃ from the Materials Project"]}}, "ground_state": {"method": "r²SCAN+rVV10", "program": "our DFT code", "energy_above_hull_meV_per_atom": 21, "magnetic_order": "none"}, "notes_on_the_results": {"notes": ["Aligned by the mean electrostatic potential, HSE06's valence-band top lies 0.18 eV below r²SCAN+rVV10's, and its conduction-band bottom 0.06 eV above r²SCAN+rVV10's, whose gap is 0.92 eV with the supercell's settings. These values leave out spin–orbit coupling, which narrows the ground state's gap by 0.73 eV. Unless it is said below, a deep level stays put while those edges move, so its depth changes by that edge's shift.", "The level (+1/0) is shallow: no deeper state of its electron was found by a search that began in PBEsol, and a hydrogen-like model with a calculated band mass of 0.28 free-electron masses binds it by under 0.01 eV.", "At a charge of +1, it has 3 Bi at 2.51 to 2.58 Å, where S had 3 Bi at 2.76 Å, and lies 0.7 Å off the site.", "These energies put the crystal 21 meV per atom above its competing phases of other formulas, which is within the functional's error, so it is taken as level with them, which narrows the chemical potentials' range or fixes them.", "At a charge of −1 the extra electrons spread widely from each of the search's usual starting structures that settled in PBEsol, whose conduction band lies too low. So four distorted starting structures were relaxed again at a k-point where that band lies 0.39 eV higher. None gave a settled structure with those electrons localised in the gap. A DX centre isn't ruled out.", "F₂ is taken as no richer than at 1000 K and 1 bar, and all else is at 0 K. With the Fermi level less than 0.37 eV above the valence-band top its energy is below zero, so it would form until it had pushed the Fermi level back."]}, "run_times": {"this_property": ["Our DFT code, r²SCAN single point, 2 runs (5 atoms): 4 s (100 k-points) and 9 s (338 k-points) on 4 vCPUs.", "Our DFT code, r²SCAN single point with band energies, 3 runs (5 atoms): from 5 s (200 k-points, bands at 7 k-points) to 20 s (200 k-points, bands at 104 k-points) on 4 vCPUs (Intel Xeon), summing to 31 s.", "Our DFT code, HSE06 single point with band energies (5 atoms, 121 k-points, bands at 4 k-points): 70 s on 16 vCPUs (Intel Xeon).", "Our DFT code, r²SCAN DFPT Γ-point phonons, permittivity and Born charges with their ground state (5 atoms, 200 k-points, 675-point k-mesh for the density and further k-points of its own for the field's response): 1.7 min on 4 vCPUs (AMD EPYC).", "pydefect, finite-size charge corrections, 10 runs: 2 to 4 s each on 4 vCPUs (AMD EPYC), summing to 30 s.", "Its runs, timed or not, include those on the perfect crystal, and any on an element, but not those behind its hull of competing phases."]}}